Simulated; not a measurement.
{"formula": "HgMnGa4S8", "space_group": "P-4", "property": "band gap", "method": {"name": "HSE06, without phonons or spin–orbit coupling, but for the values that name the coupling", "program": "dft", "known_error": "In our tests on eight chalcogenides of divalent manganese, HSE06 missed the measured gap by 0.3 eV on average, and was about 1 eV too narrow in the one oxide."}, "notes": ["Whether the gap is direct is judged in the zone of the magnetic cell, which is twice as large as the crystal's primitive cell and folds its bands.", "Excitations within a partly filled d shell can absorb light far below this gap.", "That is with the moments along c, and is only an estimate, since a magnet's band edges may be other states in the two methods.", "The remaining notes are on the crystal's structure and ground state.", "r²SCAN can choose the wrong magnetic order, or give one to a crystal that really has none."], "values": {"band_gap_eV": 2.94, "gap_type": "direct", "least_direct_gap_eV": 2.94, "band_gap_with_spin_orbit_eV": 2.94}, "structure": {"cell": {"a": 5.526, "c": 10.262}, "sites": [["Hg", "1a", 0, 0, 0], ["Mn", "1d", 0.5, 0.5, 0.5], ["Ga", "1b", 0, 0, 0.5], ["Ga", "1c", 0.5, 0.5, 0], ["Ga", "2g", 0, 0.5, 0.2524], ["S", "4h", 0.2357, 0.2414, 0.3709], ["S", "4h", 0.2699, 0.271, 0.8617]], "relaxed_in": "r²SCAN", "starting_structure": "a calculated one, made by putting other elements into a structure from the Materials Project or the Crystallography Open Database and relaxing it with the learned potential PET-OMat"}, "ground_state": {"method": "r²SCAN", "program": "dft", "energy_above_hull_meV_per_atom": 1, "band_gap_eV": 2.14, "band_gap_with_spin_orbit_eV": 2.14, "magnetic_order": "antiferromagnetic"}, "notes_on_the_results": {"notes": ["Spin–orbit coupling doesn't change the gap in r²SCAN on this structure, and so is taken not to change HSE06's."]}, "run_times": {"this_property": ["HSE06 single point with band energies (28 atoms, 10 k-points, bands at 7 k-points, spin-polarised): 78 s on 16 vCPUs (AMD EPYC)."]}}